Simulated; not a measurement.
{"formula": "KNaHgSe2", "space_group": "P2/c", "property": "relaxed structure and formation energy", "method": {"name": "r²SCAN+rVV10", "program": "dft"}, "notes": ["A learned potential took the relaxation's first steps, and DFT finished it. No distortion of lower symmetry was looked for, except any that an order of spins or orbitals brings, so the crystal may be unstable against one.", "The values with spin–orbit coupling rest on a further run, with no atom moved. All the others leave it out.", "The hull is built from a list of measured and predicted phases of these elements, in the same method. Most of those were relaxed by a learned potential and then loosely by DFT, which in a few left the potential's cell as it was.", "Our list of phases has no other structure of this formula, so none was compared.", "The gap in r²SCAN+rVV10 is typically 20 to 30% too narrow, by our tests."], "values": {"formation_energy_eV_per_atom": -0.926, "energy_above_hull_meV_per_atom": 15, "cohesive_energy_eV_per_atom": 2.57, "band_gap_eV": 2.03, "gap_is_direct": false, "least_direct_gap_eV": 2.21, "density_g_per_cm3": 4.53, "volume_Å3_per_atom": 30.82, "magnetic_order": "none", "formation_energy_with_spin_orbit_eV_per_atom": -0.934, "band_gap_with_spin_orbit_eV": 2.02, "least_direct_gap_with_spin_orbit_eV": 2.18, "dimensions_of_bonding": 3, "is_polar": false, "nearest_neighbours_Å": {"Hg–Se": 2.44, "Na–Se": 2.9, "K–Se": 3.34}, "neighbours": {"K": "6 Se (2 at 3.34, 2 at 3.42 and 2 at 3.59 Å) [KSe₆ octahedron, angles 67 to 111°]", "Na": "4 Se (2 at 2.90 and 2 at 2.93 Å) [NaSe₄ tetrahedron, angles 101 to 127°]", "Hg": "2 Se at 2.44 Å (180° apart)", "Se": "1 Hg at 2.44 Å, 2 Na at 2.90 and 2.93 Å and 3 K (1 at 3.34, 1 at 3.42 and 1 at 3.59 Å)"}, "shortest_distances_of_other_pairs_Å": {"Na–Hg": 3.4, "Hg–Hg": 3.66, "Na–Na": 3.66, "K–Hg": 3.94}, "lowest_mixture_of_other_formulas": [{"formula": "K2Hg3Se4", "space_group": "Pbcn", "share_of_atoms": 0.45, "formation_energy_eV_per_atom": -0.702, "structure_is_from": "the Materials Project"}, {"formula": "Na2Se", "space_group": "Fm-3m", "share_of_atoms": 0.3, "formation_energy_eV_per_atom": -1.253, "structure_is_from": "the Materials Project"}, {"formula": "K2HgSe2", "space_group": "Pbam", "share_of_atoms": 0.25, "formation_energy_eV_per_atom": -0.997, "structure_is_from": "our own calculations"}], "energy_above_that_mixture_meV_per_atom": 15}, "structure": {"cell": {"a": 7.539, "b": 5.762, "c": 7.329, "beta": 104.52}, "sites": [["K", "2e", 0, 0.2916, 0.25], ["Na", "2f", 0.5, 0.9968, 0.25], ["Hg", "2b", 0.5, 0.5, 0], ["Se", "4g", 0.2452, 0.2267, 0.9327]], "relaxed_in": "r²SCAN+rVV10", "before_relaxation": {"source": "a calculated one from the Alexandria database", "space_group": "P2/c", "cell": {"a": 7.528, "b": 5.892, "c": 7.893, "beta": 100.99}, "sites": [["K", "2e", 0, 0.3366, 0.25], ["Na", "2f", 0.5, 0.9952, 0.25], ["Hg", "2b", 0.5, 0.5, 0], ["Se", "4g", 0.2516, 0.2198, 0.9538]]}}, "notes_on_the_results": {"notes": ["Through its 4 Se, Na shares edges with 2 Na. That count leaves out K and Hg.", "The formation energy is relative to bcc K, bcc Na, solid Hg and trigonal Se.", "No moments survive from a start with parallel spins.", "The band gap is indirect, from the zone-boundary point k = (0.5, 0, 0) to Γ. The least direct gap lies at Γ. Here k is in the reciprocal axes of the conventional cell."], "on_the_method": {"known_error": "On compounds with a large volume per atom in our tests, it missed measured formation enthalpies by 0.06 eV per atom and volumes by 1.7% on average. Its competing phases and elements may have used any of our builds. Put on one zero, their energies agreed within 0.13 meV per atom in nine of ten, but about one magnetic run in fifty ended in another state."}}, "run_times": {"relaxation_and_ground_state": ["The learned potential PET-MAD, first guess at the structure, which DFT may not use (10 atoms): 11 s on 4 vCPUs (AMD EPYC).", "r²SCAN+rVV10 single point, 3 runs (10 atoms): from 10 s (24 k-points) to 52 s (120 k-points) on 4 vCPUs (Intel Xeon), summing to 91 s.", "r²SCAN+rVV10 relaxation, 2 runs (10 atoms): 6 s (36 k-points, 2 steps) and 14 s (32 k-points, 8 steps) on 16 vCPUs (Intel Xeon).", "r²SCAN+rVV10 single point with band energies (10 atoms, 36 k-points, bands at 92 k-points): 14 s on 16 vCPUs (Intel Xeon).", "r²SCAN+rVV10 single point with band energies (10 atoms, 36 k-points, bands at 20 k-points): 27 s on 4 vCPUs (Intel Xeon).", "r²SCAN+rVV10+SOC single point with band energies (10 atoms, 24 k-points, bands at 13 k-points): 13 s on 16 vCPUs (Intel Xeon).", "Together these used 21 vCPU-minutes."]}}